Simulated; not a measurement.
{"formula": "RbCuInCl6", "space_group": "C2", "property": "refractive index and optical absorption", "method": {"name": "r²SCAN+rVV10 by independent particles, moved to HSE06's gap, without excitons, local fields, phonons or spin–orbit coupling", "program": "dft", "known_error": "We have no test on magnets, and in our tests on 54 other crystals with direct gaps over 1.2 eV, it missed the refractive index measured below the gap by 3% on average."}, "notes": ["Spin–orbit coupling, which is left out, may change the gap and this spectrum.", "The onsets share the error of HSE06's gap. In our tests on 44 magnetic insulators of 3d metals, HSE06 missed the measured gap, mostly an edge of absorption, by 0.7 eV on average, and was usually too wide.", "Coordinates of k are in the reciprocal axes of the conventional cell.", "The remaining notes are on the crystal's structure and ground state.", "Without a U, the gap in r²SCAN+rVV10 of a compound with moments on an open d shell can be several times too narrow.", "r²SCAN+rVV10 can choose the wrong magnetic order, or give one to a crystal that really has none."], "caution": "Some of these results are doubtful; see the notes after them.", "structure": {"cell": {"a": 6.741, "b": 10.624, "c": 7.212, "beta": 95.1}, "sites": [["Rb", "2a", 0, 0, 0], ["Cu", "2b", 0, 0.6942, 0.5], ["In", "2b", 0, 0.3488, 0.5], ["Cl", "4c", 0.1256, 0.5388, 0.697], ["Cl", "4c", 0.1812, 0.2114, 0.7292], ["Cl", "4c", 0.182, 0.844, 0.6726]], "relaxed_in": "r²SCAN+rVV10", "starting_structure": "a calculated one from the Alexandria database"}, "values": {"refractive_index_at_long_wavelengths": 1.7, "electronic_permittivity": 2.88, "refractive_index_at_589_nm": 1.73, "refractive_index_at_589_nm_by_polarisation": {"at 41° from c": 1.66, "at 46° from a": 1.75, "along b": 1.78}, "birefringence_at_long_wavelengths": 0.099, "birefringence_at_589_nm": 0.12, "abbe_number": 26, "onset_of_direct_absorption_at_1_per_μm_eV": 3.15, "onset_above_band_gap_eV": 0.22, "onset_of_direct_absorption_at_10_per_μm_eV": 4.09, "direct_absorption_at_589_nm_per_μm": 0, "efficiency_of_an_ideal_solar_cell_0.5_μm_thick_by_direct_absorption_percent": 1.1}, "ground_state": {"method": "r²SCAN+rVV10", "program": "dft", "energy_above_hull_meV_per_atom": 36, "magnetic_order": "ferromagnetic", "kind_of_order_is_decided_in_this_method": false}, "notes_on_the_results": {"notes": ["Every transition is moved up by 1.97 eV, which makes the least direct gap 3.14 eV, as in HSE06. The band gap in HSE06 is 2.93 eV, and without a phonon or the flip of a spin nothing is absorbed between the two.", "The transition across r²SCAN+rVV10's least direct gap, at a point near k = (0, 0.67, 0.5), is weak: its Kane energy 2|p|²/m is 0.02 eV, as a mean over polarisations. No transition at that point up to 3.0 eV higher has a mean Kane energy of 1 eV.", "Some polarisation reaches 1 per μm at 3.14 eV, but from 3.33 to 3.80 eV none does, and only at 3.92 eV do they all. The first polarisation lies at 12° from a and the last at 36° from c, 36° apart. In between, the strongest absorption falls back to 0.00 per μm, at 3.50 eV.", "Up to 10 eV, the mean ε₂, smoothed by 0.1 eV, has 6 peaks, of which the lowest in energy and the most prominent are 0.86 at 4.2 eV, 1.4 at 6.0 eV, 2.0 at 8.0 eV and 3.9 at 9.5 eV.", "Sunlight (AM1.5G) offers 2.3 mA/cm² above the band gap of 2.93 eV, of which a film 500 nm thick on a mirror, with no reflection at its front, absorbs 0.5 by direct transitions. With only the radiative loss of a perfect absorber with that gap, a film's efficiency would be 1.1%. That is as uncertain as the absorption near the edge.", "The shift exceeds the gap that it corrects, so the strength of the absorption near the edge is uncertain. Where that absorption is strong, the index is uncertain too, even at long wavelengths. In a magnet one shift for all transitions is crude, and those within an ion's own shell, which colour many such crystals, are missing.", "A weaker band lies below the main absorption, and the onset at 1 per μm may be either's.", "The remaining notes are on the crystal's structure and ground state.", "The magnetic order is undecided, since the lowest states are too close to rank with confidence.", "The gap depends on the order: in r²SCAN+rVV10 and on the same k-points, another state, with opposed spins and no net moment, has a gap that is 0.06 eV wider."]}, "run_times": {"this_property": ["HSE06 single point with band energies (9 atoms, 30 k-points, bands at 4 k-points, spin-polarised): 26 s on 16 vCPUs (AMD EPYC).", "r²SCAN+rVV10 single point with independent-particle optics (9 atoms, 180 k-points, 88 bands, k·p interpolation between the k-points, spin-polarised): 60 s on 16 vCPUs (Intel Xeon).", "r²SCAN+rVV10 single point with independent-particle optics (9 atoms, 180 k-points, 1 k-point for the optics, 15 empty bands, spin-polarised): 91 s on 16 vCPUs (Intel Xeon).", "Together these used 47 vCPU-minutes."]}}